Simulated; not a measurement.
{"material": "amorphous SiO₂/largely crystalline HfO₂ with an oxide layer of 75% Al and 25% P", "family": "dipole layers between amorphous silica and largely crystalline hafnia", "design": {"dopant": "Al", "codopant": "P", "share": 25}, "added_cations_1e14_per_cm2": {"Al": 5.44, "P": 1.81}, "method": "Learned potentials made this structure. NEP89 quenched the two films, and PET-MAD relaxed them, and then, with every mass set to 25 u, melted the middle of the stack at 5000 K, held it at 3200 K for 4.5 ps, cooled it to 1400 K in 9 ps and then to 100 K, and relaxed it. r²SCAN at 500 eV (PAW, Γ point, dipole correction) then relaxed it for up to 12 steps, towards 0.12 eV/Å. Atoms tagged 0 stayed where the potentials put them, and those tagged 2 moved as one body. The undoped stacks' and crystalline oxides' values were calculated beforehand in the DFT code, with the same PAW files. A threshold shift is the vacuum step of a blank, which is the same stack with a layer of HfO₂, less this stack's. In trials with P alone, no chain of bonds joined the silica to the hafnia in 3 of 16 cells. The shift of such a cell is that of two separate faces with the oxide between them, and not of a bonded gate stack.", "check_against_measurements": "This method missed its check: for six elements, differences between mean shifts were 0.32 V off, where 0.25 was allowed and predicting no change gives 0.44. That supports a large change's direction, and not its size. The other quantities are unchecked. Measured with Al alone, in other stacks: +40 mV for each 10¹⁴/cm² (Suarez-Segovia et al., IEEE Electron Device Letters), and +0.12 V for 0.56 nm of its oxide (Zheng et al., IEEE Transactions on Electron Devices, 2022). No measured shift was compared for P.", "limits": "There is no silicon channel, gate metal or fixed charge, and the layer was put at the interface by hand. The potentials have no explicit long-range electrostatics. PET-MAD's energies favour large dipoles more than r²SCAN's do, so it probably exaggerates differences between layers. The slab's free faces can set its gap. The melt's height is fixed by an assumed volume for each oxide, which the added thickness mostly repeats.", "note": "This is one small glass. Its step scatters from glass to glass by 0.6 to 1.2 V, depending on the layer, so only the mean of many is a prediction. A state's shares are as the DFT code divides it among the atoms, and another division would give other shares.", "zero_of_the_shifts": "The blank only adds HfO₂ to HfO₂, which should shift nothing, yet its vacuum step lies 0.26 ± 0.05 V from that of the stack with no layer, for an unknown cause. So the zero of these shifts is unsure by about that much, and those from the blank were mostly more negative than the measured ones.", "threshold_shift_of_all_cells_V": {"mean": 0.041, "standard_error": 0.094, "cells": 127, "mean_from_the_stack_with_no_layer": 0.302}, "r2SCAN": {"vacuum_step_hafnia_less_silica_eV": -2.598, "slab_gap_eV": 3.475, "highest_filled_state_shares": {"O": 0.95, "Si": 0.01, "Hf": 0.0, "Al": 0.04, "P": 0.0}, "lowest_empty_state_shares": {"O": 0.4, "Si": 0.0, "Hf": 0.6, "Al": 0.0, "P": 0.0}, "threshold_shift_V": 0.958, "largest_force_left_eV_per_angstrom": 0.116, "dopants": {"Al": {"effective_coordination_number": 4.13, "oxygen_bond_angstrom": 1.801, "share_of_its_oxygens_on_Si": 0.45, "share_of_its_oxygens_on_Hf": 0.35}, "P": {"effective_coordination_number": 3.97, "oxygen_bond_angstrom": 1.521, "share_of_its_oxygens_on_Si": 0.38, "share_of_its_oxygens_on_Hf": 0.12}}, "Si_O_Si_bridges": 42, "oxygens_on_one_Si": 12, "O_O_bonds": 0}, "HSE06_on_that_structure": {"vacuum_step_hafnia_less_silica_eV": -2.735, "slab_gap_eV": 4.548}, "structure_from_the_learned_potentials": {"cell_angstrom": [10.5, 10.5, 29.0], "elements": "O O Si O Si O Si O O O O Si O Si O O Si O O O O O O Si O O O O Si O O O Si Si Si O O Si O O Si O Si O O Si Si O O Si O Si Si O Si Si O O O O O O O O O O O Si O O Si Si O O Hf Hf O O O Hf Hf O O O O Hf Hf O Hf O Hf Hf O O O O O O O Hf Hf O O O O O O O O O Hf Hf O O O Hf Hf O O Hf O Hf O O O O Hf O Hf Hf O Hf Hf O O O O O Hf O Hf O O O Al O O O Al O O Al O Al O O O O Al O O P O P O Al", "tags": "0000110011101101010100000011000010000101101100111010111101000110010010101112212211121221222121112122111121111221121212222122211122211222121212211111111111111111111111", "positions_angstrom": [[2.664, 7.051, 7.516], [5.564, 3.476, 7.987], [6.219, 0.589, 7.017], [2.446, 10.055, 8.927], [5.776, 3.431, 11.216], [9.043, 1.262, 10.041], [6.163, 3.412, 6.486], [1.375, 8.033, 5.483], [0.47, 7.218, 12.281], [6.848, 7.086, 10.07], [6.749, 0.013, 10.471], [8.824, 4.387, 7.305], [6.123, 4.966, 10.932], [6.112, 3.508, 14.312], [7.292, 1.156, 8.129], [0.952, 5.31, 10.623], [5.41, 6.345, 5.993], [4.224, 6.862, 9.94], [6.736, 7.254, 5.684], [0.376, 10.046, 10.326], [0.376, 8.959, 7.734], [8.032, 5.595, 7.985], [9.531, 3.603, 8.545], [0.558, 3.048, 8.567], [3.46, 4.846, 8.565], [6.916, 9.828, 6.283], [5.668, 3.19, 12.797], [3.046, 9.369, 15.256], [0.179, 8.973, 6.136], [4.008, 6.889, 5.299], [3.392, 2.081, 8.587], [5.607, 4.732, 5.669], [0.607, 3.916, 11.45], [7.649, 8.38, 6.475], [3.836, 6.4, 8.443], [9.908, 4.815, 6.164], [5.872, 1.86, 6.02], [9.874, 0.457, 11.18], [5.21, 6.528, 7.592], [1.379, 7.77, 9.854], [7.262, 10.07, 11.948], [7.77, 8.082, 8.085], [5.566, 6.445, 10.756], [9.427, 6.906, 9.955], [9.162, 8.438, 5.837], [3.307, 0.58, 7.965], [8.076, 6.848, 9.06], [10.395, 1.4, 12.347], [9.568, 4.115, 12.014], [0.934, 4.253, 6.059], [1.574, 3.793, 12.751], [4.21, 3.451, 8.851], [7.476, 1.271, 9.729], [10.33, 5.621, 14.301], [1.105, 9.216, 9.174], [0.864, 6.825, 13.794], [0.987, 2.714, 5.437], [4.378, 3.256, 10.454], [1.383, 4.032, 7.588], [1.86, 5.415, 5.425], [4.829, 0.07, 7.713], [0.918, 2.907, 10.152], [6.896, 2.586, 10.452], [2.594, 0.757, 6.51], [7.766, 3.491, 6.505], [6.647, 0.429, 13.115], [0.278, 0.039, 5.63], [2.464, 6.873, 5.896], [6.911, 7.03, 14.102], [0.528, 1.597, 7.819], [0.393, 6.799, 10.69], [1.073, 1.298, 6.289], [4.341, 5.382, 17.798], [5.003, 7.103, 16.0], [8.703, 5.116, 19.53], [2.422, 8.721, 23.28], [0.952, 8.724, 21.887], [2.583, 3.168, 18.939], [8.922, 8.732, 21.679], [2.424, 1.719, 23.28], [8.528, 8.545, 19.552], [10.018, 10.406, 20.079], [7.397, 6.646, 19.599], [1.276, 10.472, 23.701], [0.019, 1.769, 18.143], [2.423, 5.217, 23.278], [10.34, 3.47, 22.164], [10.257, 3.567, 20.009], [7.677, 5.223, 23.264], [3.721, 6.97, 23.65], [5.086, 6.972, 22.174], [3.93, 1.773, 19.499], [3.72, 10.47, 23.655], [7.132, 5.888, 16.962], [4.508, 8.93, 17.728], [1.045, 9.771, 16.593], [8.923, 1.722, 21.682], [2.045, 6.914, 16.792], [0.955, 5.22, 21.881], [5.084, 10.471, 22.177], [3.568, 5.014, 19.576], [6.312, 2.218, 15.185], [4.981, 10.41, 20.004], [1.698, 5.461, 19.067], [3.668, 8.725, 21.694], [7.775, 3.396, 19.266], [9.947, 6.953, 20.025], [4.842, 3.516, 20.116], [4.985, 1.585, 17.913], [6.198, 8.722, 21.881], [5.087, 3.47, 22.174], [0.87, 3.706, 18.079], [7.76, 0.38, 18.937], [6.2, 1.72, 21.888], [9.952, 5.226, 17.884], [10.342, 6.972, 22.163], [3.583, 8.904, 19.536], [8.973, 6.975, 23.632], [6.53, 10.469, 23.699], [7.675, 8.723, 23.266], [8.926, 5.223, 21.679], [5.9, 6.903, 18.069], [1.276, 3.472, 23.701], [8.972, 10.474, 23.642], [3.672, 1.718, 21.694], [2.511, 0.282, 19.224], [0.73, 10.26, 18.468], [9.824, 8.624, 18.076], [7.678, 1.72, 23.27], [10.338, 10.474, 22.167], [3.72, 3.467, 23.65], [6.071, 10.459, 17.939], [8.947, 1.85, 19.563], [6.2, 5.223, 21.88], [6.531, 3.475, 23.695], [1.279, 6.969, 23.695], [4.536, 6.999, 19.88], [8.971, 3.473, 23.635], [0.634, 6.983, 18.176], [3.672, 5.217, 21.694], [3.33, 5.719, 15.989], [0.954, 1.722, 21.885], [6.532, 6.973, 23.694], [6.958, 8.61, 18.279], [7.059, 0.687, 14.781], [6.093, 10.09, 15.936], [8.774, 0.684, 14.903], [8.859, 9.914, 11.915], [1.17, 4.197, 14.425], [5.13, 6.844, 12.298], [1.718, 8.424, 19.134], [6.497, 5.864, 15.351], [7.514, 4.46, 14.326], [9.18, 4.296, 13.7], [10.225, 3.078, 14.565], [1.134, 0.281, 14.381], [1.852, 4.132, 16.146], [5.023, 8.705, 13.921], [10.157, 1.308, 14.088], [2.24, 6.003, 14.205], [0.856, 8.268, 14.596], [5.959, 7.799, 13.196], [5.149, 4.675, 15.003], [1.549, 9.564, 15.172], [6.818, 8.52, 12.17], [4.705, 8.895, 15.689]]}, "structure_after_r2SCAN": {"cell_angstrom": [10.5, 10.5, 29.0], "elements": "O O Si O Si O Si O O O O Si O Si O O Si O O O O O O Si O O O O Si O O O Si Si Si O O Si O O Si O Si O O Si Si O O Si O Si Si O Si Si O O O O O O O O O O O Si O O Si Si O O Hf Hf O O O Hf Hf O O O O Hf Hf O Hf O Hf Hf O O O O O O O Hf Hf O O O O O O O O O Hf Hf O O O Hf Hf O O Hf O Hf O O O O Hf O Hf Hf O Hf Hf O O O O O Hf O Hf O O O Al O O O Al O O Al O Al O O O O Al O O P O P O Al", "tags": "0000110011101101010100000011000010000101101100111010111101000110010010101112212211121221222121112122111121111221121212222122211122211222121212211111111111111111111111", "positions_angstrom": [[2.664, 7.051, 7.516], [5.564, 3.476, 7.987], [6.219, 0.589, 7.017], [2.446, 10.055, 8.927], [5.784, 3.407, 11.186], [9.061, 1.247, 10.017], [6.163, 3.412, 6.486], [1.375, 8.033, 5.483], [0.436, 7.234, 12.221], [6.877, 7.08, 10.079], [6.79, -0.043, 10.441], [8.824, 4.387, 7.305], [6.15, 4.925, 10.85], [6.12, 3.517, 14.285], [7.292, 1.156, 8.129], [0.971, 5.308, 10.598], [5.41, 6.345, 5.993], [4.241, 6.852, 9.946], [6.736, 7.254, 5.684], [0.391, 10.028, 10.333], [0.376, 8.959, 7.734], [8.032, 5.595, 7.985], [9.531, 3.603, 8.545], [0.558, 3.048, 8.567], [3.46, 4.846, 8.565], [6.916, 9.828, 6.283], [5.688, 3.202, 12.775], [3.048, 9.389, 15.087], [0.179, 8.973, 6.136], [4.008, 6.889, 5.299], [3.392, 2.081, 8.587], [5.607, 4.732, 5.669], [0.609, 3.918, 11.418], [7.649, 8.38, 6.475], [3.836, 6.4, 8.443], [9.908, 4.815, 6.164], [5.872, 1.86, 6.02], [9.897, 0.465, 11.159], [5.21, 6.528, 7.592], [1.402, 7.762, 9.826], [7.295, 10.054, 11.925], [7.77, 8.082, 8.085], [5.595, 6.409, 10.723], [9.442, 6.9, 9.92], [9.162, 8.438, 5.837], [3.307, 0.58, 7.965], [8.082, 6.845, 9.043], [10.392, 1.448, 12.308], [9.574, 4.143, 11.987], [0.934, 4.253, 6.059], [1.58, 3.799, 12.716], [4.21, 3.451, 8.851], [7.493, 1.238, 9.716], [10.331, 5.653, 14.257], [1.113, 9.213, 9.162], [0.854, 6.853, 13.718], [0.987, 2.714, 5.437], [4.373, 3.238, 10.456], [1.383, 4.032, 7.588], [1.86, 5.415, 5.425], [4.829, 0.07, 7.713], [0.924, 2.901, 10.145], [6.898, 2.53, 10.463], [2.594, 0.757, 6.51], [7.766, 3.491, 6.505], [6.646, 0.426, 13.067], [0.278, 0.039, 5.63], [2.464, 6.873, 5.896], [6.966, 7.045, 14.126], [0.528, 1.597, 7.819], [0.401, 6.792, 10.635], [1.073, 1.298, 6.289], [4.276, 5.408, 17.693], [4.999, 7.125, 15.926], [8.585, 5.17, 19.328], [2.284, 8.756, 23.116], [0.813, 8.759, 21.723], [2.463, 3.199, 18.794], [8.784, 8.767, 21.515], [2.286, 1.754, 23.116], [8.453, 8.601, 19.388], [9.893, 10.428, 19.922], [7.292, 6.708, 19.52], [1.138, 10.508, 23.537], [-0.079, 1.798, 17.998], [2.285, 5.252, 23.114], [10.202, 3.506, 22.0], [10.129, 3.618, 19.846], [7.538, 5.258, 23.1], [3.583, 7.005, 23.486], [4.948, 7.007, 22.01], [3.808, 1.809, 19.329], [3.582, 10.506, 23.491], [7.074, 5.849, 16.971], [4.419, 8.952, 17.603], [1.102, 9.771, 16.504], [8.785, 1.757, 21.518], [2.031, 6.934, 16.688], [0.816, 5.255, 21.717], [4.946, 10.506, 22.013], [3.442, 5.035, 19.427], [6.335, 2.236, 15.165], [4.87, 10.442, 19.852], [1.579, 5.484, 18.923], [3.53, 8.76, 21.53], [7.669, 3.441, 19.092], [9.846, 6.989, 19.85], [4.721, 3.538, 19.959], [4.832, 1.587, 17.736], [6.06, 8.758, 21.717], [4.949, 3.506, 22.01], [0.77, 3.742, 17.913], [7.625, 0.426, 18.847], [6.062, 1.755, 21.724], [9.872, 5.27, 17.7], [10.203, 7.007, 21.999], [3.462, 8.936, 19.385], [8.835, 7.01, 23.468], [6.392, 10.505, 23.535], [7.537, 8.758, 23.102], [8.788, 5.259, 21.515], [5.82, 6.935, 18.001], [1.138, 3.507, 23.537], [8.833, 10.51, 23.478], [3.534, 1.754, 21.53], [2.398, 0.303, 19.112], [0.632, 10.299, 18.326], [9.739, 8.667, 17.899], [7.54, 1.756, 23.106], [10.2, 10.51, 22.003], [3.582, 3.502, 23.486], [5.957, 10.487, 17.828], [8.836, 1.903, 19.395], [6.062, 5.258, 21.716], [6.393, 3.51, 23.531], [1.14, 7.004, 23.531], [4.431, 7.033, 19.753], [8.833, 3.508, 23.471], [0.562, 7.021, 18.001], [3.534, 5.253, 21.53], [3.327, 5.738, 15.87], [0.816, 1.758, 21.721], [6.394, 7.009, 23.53], [6.896, 8.642, 18.114], [7.055, 0.701, 14.724], [6.051, 10.112, 15.838], [8.77, 0.706, 14.872], [8.895, 9.937, 11.93], [1.156, 4.216, 14.359], [5.238, 6.778, 12.291], [1.602, 8.45, 19.015], [6.509, 5.854, 15.329], [7.518, 4.476, 14.312], [9.175, 4.33, 13.662], [10.205, 3.11, 14.535], [1.116, 0.323, 14.319], [1.846, 4.157, 16.052], [5.053, 8.682, 13.834], [10.133, 1.34, 14.037], [2.242, 6.048, 14.109], [0.833, 8.303, 14.51], [6.031, 7.774, 13.168], [5.15, 4.686, 14.962], [1.554, 9.588, 15.061], [6.914, 8.492, 12.171], [4.688, 8.908, 15.572]]}, "run_times": ["melt and quench of 2 cells with the learned potential PET-MAD, 64 runs (166 atoms): 2,057 to 5,194 s each on 4 vCPUs (AMD EPYC, Intel Xeon).", "r²SCAN relaxation, 127 runs (166 atoms): 99 to 726 s each on 16 vCPUs (AMD EPYC, Intel Xeon).", "HSE06 single point, 4 runs (166 atoms): 439 to 823 s each on 16 vCPUs (AMD EPYC, Intel Xeon)."]}